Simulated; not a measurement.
{"formula": "La2ZnGe6", "space_group": "Cmce", "property": "relaxed structure and formation energy", "method": {"name": "r²SCAN", "program": "dft", "known_error": "On alloys and other crystals with few anions or none in our tests, it missed measured formation enthalpies by 0.05 eV per atom and volumes by 1.5% on average. Its competing phases and elements may have used any of our builds. Put on one zero, their energies agreed within 0.13 meV per atom in nine of ten, but about one magnetic run in fifty ended in another state."}, "notes": ["A learned potential took the relaxation's first steps, and DFT finished it. No distortion of lower symmetry was looked for, except any that an order of spins or orbitals brings, so the crystal may be unstable against one.", "The hull is built from a list of measured and predicted phases of these elements, in the same method. Most of those were relaxed by a learned potential and then loosely by DFT, which in a few left the potential's cell as it was.", "The states at the Fermi level are averaged over about 0.1 eV.", "A label such as Ge1 counts that element's sites, in the structure's order.", "The formation energy is relative to double hcp La, hcp Zn and diamond Ge.", "Our list of phases has no other structure of this formula, so none was compared."], "values": {"formation_energy_eV_per_atom": -0.54, "energy_above_hull_meV_per_atom": 0, "cohesive_energy_eV_per_atom": 4.16, "band_gap_eV": 0.0, "states_at_fermi_level_per_eV_per_atom": 0.33, "unenhanced_sommerfeld_coefficient_mJ_per_K2_per_mol_of_atoms": 0.79, "density_g_per_cm3": 6.57, "volume_Å3_per_atom": 21.87, "magnetic_order": "none", "dimensions_of_bonding": 3, "is_polar": false, "nearest_neighbours_Å": {"Ge–Ge": 2.47, "Zn–Ge": 2.56, "La–Ge": 3.17}, "neighbours": {"La": "10 Ge at 3.17 to 3.43 Å and 2 Zn at 3.34 and 3.36 Å", "Zn": "5 Ge (1 at 2.56, 2 at 2.59 and 2 at 2.70 Å) and 4 La (2 at 3.34 and 2 at 3.36 Å)", "Ge1, Ge4 and Ge5": "3 Ge at 2.47 to 2.55 Å, 1 Zn at 2.59 to 2.70 Å and 2 La at 3.19 to 3.28 Å", "Ge2": "2 Ge at 2.56 and 2.60 Å (105° apart) and 6 La (2 at 3.17, 2 at 3.18 and 2 at 3.43 Å)", "Ge3": "2 Ge at 2.54 and 2.56 Å, 1 Zn at 2.56 Å and 6 La (2 at 3.20, 2 at 3.24 and 2 at 3.31 Å)"}, "lowest_mixture_of_other_formulas": [{"formula": "La6Ge11", "space_group": "P2_1/c", "share_of_atoms": 0.42, "formation_energy_eV_per_atom": -0.808, "structure_is_from": "the Materials Project"}, {"formula": "La2Zn3Ge6", "space_group": "Cmcm", "share_of_atoms": 0.407, "formation_energy_eV_per_atom": -0.484, "structure_is_from": "the Materials Project"}, {"formula": "Ge", "share_of_atoms": 0.173}], "energy_above_that_mixture_meV_per_atom": -4}, "structure": {"cell": {"a": 8.781, "b": 8.298, "c": 21.606}, "sites": [["La", "16g", 0.2488, 0.1262, 0.0833], ["Zn", "8f", 0, 0.1236, 0.8497], ["Ge", "8f", 0, 0.0857, 0.3055], ["Ge", "8f", 0, 0.1215, 0.5379], ["Ge", "8f", 0, 0.1287, 0.9683], ["Ge", "8f", 0, 0.1661, 0.1949], ["Ge", "16g", 0.2128, 0.1243, 0.6949]], "relaxed_in": "r²SCAN", "before_relaxation": {"source": "a guess, made by putting other elements into another crystal's structure, and relaxing or resizing it with learned potentials", "space_group": "Cmce", "cell": {"a": 8.711, "b": 8.339, "c": 21.602}, "sites": [["La", "16g", 0.2491, 0.1253, 0.083], ["Zn", "8f", 0, 0.1238, 0.8503], ["Ge", "8f", 0, 0.087, 0.3054], ["Ge", "8f", 0, 0.1223, 0.5369], ["Ge", "8f", 0, 0.128, 0.9682], ["Ge", "8f", 0, 0.1641, 0.1949], ["Ge", "16g", 0.2125, 0.1246, 0.6948]]}}, "notes_on_the_results": {"notes": ["The relaxed crystal is itself among the listed phases, one built by analogy with a form of Dy₂PdGe₆.", "No lower state came from starting with parallel or opposed spins."]}, "run_times": {"relaxation_and_ground_state": ["The learned potential PET-MAD, first guess at the structure, which DFT may not use (36 atoms): 13 s on 4 vCPUs (AMD EPYC).", "r²SCAN single point, 11 runs: from 19 s (36 atoms, 48 k-points, light settings) to 71 s (36 atoms, 48 k-points, spin-polarised, light settings) on 16 vCPUs (Intel Xeon), summing to 8.8 min.", "r²SCAN relaxation (36 atoms, 50 k-points, 5 steps): 84 s on 16 vCPUs (Intel Xeon).", "r²SCAN single point with band energies (36 atoms, 64 k-points, bands at 62 k-points): 1.8 min on 16 vCPUs (Intel Xeon).", "Together these used 3.2 vCPU-hours."]}}